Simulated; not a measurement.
{"formula": "Pb2ZrTiO6", "space_group": "P4mm", "property": "electronic permittivity and Born charges", "method": {"name": "HSE06 perturbation theory, with the ions held, on the structure from r²SCAN", "program": "dft", "known_error": "In our tests of HSE06 on 19 crystals without moments, the electronic permittivity was typically 2% from the measured one, and at worst 35% too low."}, "notes": ["Those differ slightly, which adds to the error of any difference between the runs, and can by itself fail a check.", "The indices and the reflectance, at normal incidence, hold well below the gap and above the vibrations, and the polarisability is by Clausius and Mossotti's relation. A single permittivity is a mean over directions, and the single index and the reflectance follow from the mean electronic permittivity. The principal indices are listed lowest first, and the birefringence is their spread.", "Tensors have x along a and y in the plane of a and b, and a Born tensor is that of the atom at its site's listed position, with a row for each direction of the field. An element's sites are numbered in the structure's order.", "The structure's stability wasn't tested in HSE06.", "The values leave out spin–orbit coupling.", "The remaining notes are on the crystal's structure and ground state.", "The gap in r²SCAN is typically 20 to 30% too narrow, by our tests.", "With spin–orbit coupling a gap in r²SCAN is usually too narrow, so it needn't be nearer the real one than the gap without."], "caution": "Some of these results are doubtful; see the notes after them.", "values": {"electronic_permittivity": 5.4, "refractive_index": 2.32, "principal_refractive_indices": [2.291, 2.34, 2.34], "birefringence": 0.049, "reflectance_below_the_gap": 0.159, "electronic_polarisability_Å3_per_formula_unit": 19.6, "electronic_permittivity_tensor": [[5.48, 0, 0], [0, 5.48, 0], [0, 0, 5.25]], "born_charges_e": [{"site": "Pb", "mean": 3.51, "tensor": [[3.75, 0, 0], [0, 3.75, 0], [0, 0, 3.04]]}, {"site": "Zr", "mean": 5.68, "tensor": [[5.64, 0, 0], [0, 5.64, 0], [0, 0, 5.75]]}, {"site": "Ti", "mean": 5.19, "tensor": [[5.28, 0, 0], [0, 5.28, 0], [0, 0, 5.02]]}, {"site": "O1", "mean": -3.02, "tensor": [[-2.39, 0, 0], [0, -2.39, 0], [0, 0, -4.27]]}, {"site": "O2", "mean": -2.64, "tensor": [[-1.87, 0, 0], [0, -1.87, 0], [0, 0, -4.17]]}, {"site": "O3", "mean": -3.06, "tensor": [[-3.54, -0.89, -0.07], [-0.89, -3.54, -0.07], [-0.09, -0.09, -2.1]]}]}, "measured": ["Measured on PbZr0.5Ti0.5O3 (perovskite, P4mm): electronic permittivity 5.64 (film, spectroscopic ellipsometry).", "Measured on PbZr0.5Ti0.5O3 (alloy, P4mm): refractive index 2.54 (film, ellipsometry at 633 nm)."], "structure": {"cell": {"a": 5.646, "c": 4.325}, "sites": [["Pb", "2c", 0.5, 0, 0], ["Zr", "1a", 0, 0, 0.4383], ["Ti", "1b", 0.5, 0.5, 0.4484], ["O", "1a", 0, 0, 0.8945], ["O", "1b", 0.5, 0.5, 0.8512], ["O", "4d", 0.2583, 0.2583, 0.3533]], "relaxed_in": "r²SCAN", "starting_structure": "a calculated one from the Materials Project"}, "ground_state": {"method": "r²SCAN", "program": "dft", "energy_above_hull_meV_per_atom": 21, "magnetic_order": "none"}, "notes_on_the_results": {"notes": ["The field's k-mesh was a little too coarse. So HSE06's response is corrected by two thirds of the change that r²SCAN shows from that mesh to a converged one, since HSE06's electronic permittivity changed by about that share in our tests. Uncorrected, the mean electronic permittivity is 5.38.", "The remaining notes are on the crystal's structure and ground state.", "The crystal's relaxation began in space group P1 with 10 atoms in the primitive cell, and ended within 0.03 Å of the higher symmetry of space group P4mm."]}, "run_times": {"this_property": ["HSE06 single point (10 atoms, 16 k-points): 10 s on 16 vCPUs (AMD EPYC).", "HSE06 DFPT permittivity and Born charges with their ground state, 2 runs (10 atoms): 2.3 min (16 k-points) and 10 min (64 k-points) on 16 vCPUs (AMD EPYC).", "r²SCAN DFPT permittivity and Born charges with their ground state (10 atoms, 64 k-points): 48 s on 16 vCPUs (AMD EPYC).", "r²SCAN DFPT permittivity and Born charges with their ground state (10 atoms, 64 k-points, further k-points of its own for the field's response): 16 s on 16 vCPUs (AMD EPYC).", "Together these used 3.7 vCPU-hours."]}}